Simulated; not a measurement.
{"formula": "MgCrPd14", "space_group": "P4/mmm", "property": "magnetic ground state among collinear orders", "method": {"name": "r²SCAN", "program": "dft", "known_error": "On metals of V to Ni other than oxides and halides in our tests, it told rightly whether a magnet has a net moment or is an antiferromagnet in 82 of 96, made strong magnets' net moments 14% too large on average, and gave moments to 13 of 22 that have no magnetic order. Its competing phases and elements may have used any of our builds. Put on one zero, their energies agreed within 0.13 meV per atom in nine of ten, but about one magnetic run in fifty ended in another state."}, "notes": ["The moments are spins alone, and a site's is that within a sphere whose radius is about 0.4 of its atom's shortest bond.", "A label such as Pd1 counts that element's sites, in the structure's order.", "The polarisation is averaged over about 0.1 eV.", "Moments that are too large can reverse the polarisation's sign, as they do in iron.", "r²SCAN puts the magnetic metals Cr, Fe and Co too low in energy beside many of their compounds, so one that has been made can seem unstable, most of all where that element is among its competing phases.", "In our tests r²SCAN made most magnetic metals' net moments too large, a few by over half. A weak moment can be several times too large, and even a large one may not be real."], "caution": "Some of these results are doubtful; see the notes after them.", "structure": {"cell": {"a": 5.514, "c": 7.846}, "sites": [["Mg", "1a", 0, 0, 0], ["Cr", "1c", 0.5, 0.5, 0], ["Pd", "1b", 0, 0, 0.5], ["Pd", "1d", 0.5, 0.5, 0.5], ["Pd", "2e", 0, 0.5, 0.5], ["Pd", "2f", 0, 0.5, 0], ["Pd", "8r", 0.2514, 0.2514, 0.2466]], "relaxed_in": "r²SCAN", "starting_structure": "a calculated one from the Alexandria database"}, "values": {"magnetic_order": "ferromagnetic", "kind_of_order_is_decided_in_this_method": true, "net_moment_μB_per_formula_unit": 2.18, "magnetisation_T": 0.11, "site_moments_μB": {"Cr": 3.29, "Pd1": -0.19, "Pd2": 0.08, "Pd3": -0.15, "Pd4": -0.09, "Pd5": -0.11}, "spin_polarisation_at_fermi_level_percent": 32, "list_of_orders": [{"order": "parallel spins", "energy_meV_per_magnetic_atom": 0}, {"order": "spins opposed in none of the Cr–Cr pairs at 5.51 Å and half at 7.85 Å", "energy_meV_per_magnetic_atom": 4.5}, {"order": "spins opposed in none of the Cr–Cr pairs at 5.51 Å and all at 7.85 Å", "energy_meV_per_magnetic_atom": 12.8}, {"order": "spins opposed in half of the Cr–Cr pairs at 5.51 Å and none at 7.85 Å", "energy_meV_per_magnetic_atom": 26}, {"order": "spins opposed in all of the Cr–Cr pairs at 5.51 Å and all at 7.85 Å", "energy_meV_per_magnetic_atom": 29}]}, "ground_state": {"method": "r²SCAN", "program": "dft", "energy_above_hull_meV_per_atom": 11}, "notes_on_the_results": {"notes": ["By their coarse meshes of k-points, the list's energies can be several meV off.", "This is the lowest state found from seven collinear starts. The list's distances and energies, per Cr, are from rougher runs with fewer k-points, on the structure relaxed from parallel spins. With the two compared states relaxed and with the full k-points, the best other state of short period (spins opposed in none of the pairs at 5.51 Å and all at 7.85 Å) lies 13.5 meV per Cr higher. An order that turns over less often, as with two layers up and two down, or unevenly, as with one spin in four, lies closer to parallel spins, at +8.2 meV per Cr with the full k-points, but isn't counted as the best other state. The list leaves out further states, from +30 up."]}}